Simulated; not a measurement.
{"film": "amorphous In–Ga–Zn oxide (In:Ga:Zn = 10:1:1)", "defect": "one added H", "series": "Added H atoms in amorphous In–Ga–Zn oxide (In:Ga:Zn = 10:1:1), from site to site", "method": "Plane-wave PAW DFT in our DFT code, at the one k-point (¼, ¼, ¼) and at the film's own fixed lattice. r²SCAN found the structures, with the middle of a smooth cutoff at 330 eV in the searches and then at 540 eV. HSE06, DD-PBE0 and HISS are single points at those structures, at 510 eV. DD-PBE0 has 1/ε∞ = 0.25 of exact exchange, by the film's calculated ε∞, and HISS is a double range-separated hybrid. An even number of electrons was relaxed without spin, and then tested for a lower magnetic state in r²SCAN, but in the hybrids only at saddles with a narrow gap. \"HSE06, relaxed\" is no single point, but has each structure converged again in HSE06. At each charge DFT relaxed starting structures about the site, and for a full shell that stayed there a learned potential proposed more. The lowest form at the site was taken, which needn't be the lowest in the cell. Where hops were searched, it then settled, step by step, into any lower minimum that it reaches with its electrons kept, either over less than 0.2 eV or, if that minimum is no hop away, by a way no higher than its lowest hop. Values are for the settled form unless they say otherwise. H was searched throughout one sphere, of radius 3.5 Å about an O, so its forms lie at different places. At +1 it's a hydroxyl. At −1 it was searched as H⁻ on metal, and separately as a hydroxyl beside two electrons that metals trap within 4.2 Å of the H, and a level takes the lower of those in each method unless it says otherwise. That second search mostly began by drawing two metals together as the O between them made way. It had no learned potential, hops or settling, so how fast its form arises is unknown, and charge 0 wasn't started from it. A hop moves an O or H by over 1.5 Å to another site, or changes what an H is bonded to. It keeps any trapped electrons at every minimum and saddle on its way, and in r²SCAN has a barrier back of at least 0.15 eV. Its barrier is r²SCAN's highest saddle over the start, with no zero-point energy or correction for images. Where it has several, those within 0.1 eV of that one were tested too, and some lower ones, as where its prefactor is large. Its rate adds the waiting time over any of them that lengthens the wait by a quarter or more in some method. An untested one may still be the slowest. A rate is along that one way, and counts no time in any minimum but the start. A hop's end may fall further. A single hop may be undone, so these aren't the activation energies of diffusion. Climbing-image nudged elastic bands (NEBs) ran towards the likeliest neighbouring minima. A saddle was sought at each hump, and any that converged was relaxed down both sides, until saddles, or NEBs with no hump, joined the two ends, or a few rounds had run. The lowest hops found are given, with each sort of end in turn. Rates are from harmonic transition-state theory with quantum modes and no thermal expansion, times Skodje and Truhlar's tunnelling factor for a parabolic barrier. A prefactor is one saddle's rate divided by exp(−barrier/kT), so it includes the zero-point energy, which the barrier leaves out. Every method's rate has r²SCAN's prefactor, in which any other mode within 15 cm⁻¹ of zero counts as 15. The modes are the whole cell's, at the lower cutoff. Structures and charges are r²SCAN's. In, Ga and Zn count as bonded to O within 2.65, 2.35 and 2.5 Å, and to H within 2.45, 2.2 and 2.25. A bond to O is broken or made if it passes that by 0.15 Å on both sides. Coordinates are in Å from the O, the vacant site, the H or the middle of two H.", "film's_making": "The film is modelled by 7 cubic, periodic and stoichiometric cells of 177 atoms, with no surface and no hydrogen of their own. A learned potential cooled each from a melt, at 30 K/ps from 1,900 to 700 K, at no pressure. Most compositions were cooled more slowly, but those like this one then tend to crystallise. 1 more of this film's cells was dropped for beginning to crystallise. r²SCAN relaxed the cells to zero pressure, though a cube keeps a shear stress of about 1 GPa, and aged them: it put a vacancy (neutral, and +2) or a proton at each O, or a hydride beside each metal atom, relaxed, undid that and relaxed again, and kept any form that was over 0.04 eV lower with no O–O or metal–metal bond. A wider search can still find lower ones. A sputtered or ALD film isn't made so, and its structure may differ.", "known_errors": "At 34 sites r²SCAN's search was repeated with twice the effort and another seed. Of their 50 lowest barriers, 37 stayed within 0.05 eV. The rest moved by a median of 24%, and three several-fold, mostly as the defect began in another form. At the full cutoff and with opposite finite differences, 12 hops' r²SCAN prefactors moved by 0.08 of a decade (root mean square; 20%), but the harmonic approximation itself wasn't tested. Converged again in cells eight times as large, in r²SCAN at the lower cutoff, 61 barriers moved by 0.10 eV (root mean square; 12% of their mean), and most where the defect rearranges the film widely. Nine more had saddles whose filled level lay over r²SCAN's conduction edge or within 0.3 eV of it, and at least four of those ionised. Even with their electrons kept at the defect, the nine fell by 25% on average (17% in HSE06 at those structures), and two by over 75%. At the same structures, 31 r²SCAN barriers differed in VASP by 0.05 eV (root mean square; 6%). Against the RPA at the same structures, 36 barriers of defects with H were on average 12% lower in r²SCAN, and 7 to 8% in HSE06 and DD-PBE0, while HISS's scattered by 12%. For 24 of bare vacancies, the root mean square difference was 5% in HSE06 and DD-PBE0, 10% in r²SCAN and 14% in HISS. ", "lab_check": "We found no measurement of single hops in a film, or of H⁻'s, so only H⁺'s long-range diffusion was tested. For H⁺ in crystalline In₂O₃, HSE06's diffusivity at 450 °C was 6 times the measured one, within our bar of 30 times, but its activation energy was 44% (0.21 eV) too high, which misses our bar of 25%. In amorphous InGaZnO₄, HSE06's diffusivity (a geometric mean of eight cells) was off from four measured ones by a factor of 12 (from the logarithms' root mean square), within the bar of 30, being about 12 times too low at 100 °C and 19 times too high at 400. Its activation energy was 54% (0.44 eV) over the slope through those four, which misses the bar of 25%, and the other methods' were 46 to 68% over. The search was widened after the first comparison, in which HSE06 had a factor of 14 and 61%. The four are from one study, by way of a later paper's figure, of films rich in H whose ratio we took to be 1:1:1, and don't lie on one line: deuterium's slope up to 200 °C is 0.89 eV, and H's from 300 °C is 1.29. In crystalline ZnO, where we set no bar as measured slopes disagree, HSE06's diffusivity at 300 °C was about 85 times two measured ones, which traps may lower. Models of films' anneals and transistors' drift that were built on like calculations have missed their tests against measurements.", "cell": {"atoms": "In60 Ga6 Zn6 O105", "side_Å": 13.34, "film's_density_g/cm³": 6.57}, "site": "cell 1, site 141, an O that was chosen at random, apart from its cell's others", "charges": [{"charge": "+1", "start": {"hydrogen_is": "a hydroxyl", "hydrogen": [{"nearest_O_Å": 0.974, "next_O_Å": 2.41, "between_those_O_Å": 2.89, "nearest_O's_metals": "In at 2.29 Å (6 O), In at 2.34 Å (6 O), In at 2.43 Å (6 O)", "Bader_charge_e": 0.57}]}, "search": "16 relaxations at neighbouring places, 40 NEBs and 56 saddles, after pooling with another search in this cell", "hops": [{"hop": "the proton moves to another O", "saddles_on_the_way": 1, "H_moves_Å": [1.38], "film's_change": {"furthest_move": "O by 0.23 Å"}, "saddle": {"its_unstable_mode_moves_most": "H", "hydrogen": [{"nearest_O_Å": 1.228, "next_O_Å": 1.31, "between_those_O_Å": 2.52, "nearest_O's_metals": "In at 2.18 Å (5 O), In at 2.21 Å (6 O), In at 2.32 Å (5 O)", "Bader_charge_e": 0.59}], "atoms_within_3.5_Å_of_the_moving_H_xyz": "H 0.00 0.00 0.00; O 0.41 0.36 -1.10; O -0.10 -0.37 1.25; In 1.92 -1.15 -0.64; O 0.22 -2.45 -0.71; In 1.37 2.23 -0.43; O 2.57 0.55 0.58; O -2.20 -0.74 -1.53; In -0.65 1.60 2.20; In -0.05 -2.65 1.42; O -0.15 2.99 0.75; In 1.92 -0.39 2.42; Ga -1.58 -2.46 -1.09; In -0.69 -0.32 -3.03; O -2.66 1.34 1.48; O 2.08 -2.25 1.30", "imaginary_wavenumber_cm⁻¹": 1260}, "end": {"hydrogen_is": "a hydroxyl", "hydrogen": [{"nearest_O_Å": 0.979, "next_O_Å": 2.27, "between_those_O_Å": 2.82, "nearest_O's_metals": "In at 2.26 Å (5 O), In at 2.29 Å (6 O), In at 2.30 Å (5 O)", "Bader_charge_e": 0.59}]}, "end_over_the_start_eV": {"r²SCAN": 0.24, "HSE06": 0.22, "DD-PBE0": 0.22, "HISS": 0.19, "HSE06, relaxed": 0.21}, "barrier_eV": {"r²SCAN": 0.63, "HSE06": 0.7, "DD-PBE0": 0.7, "HISS": 0.85, "HSE06, relaxed": 0.7}, "barrier's_range_across_methods": {"eV": 0.22, "percent_of_their_mean": 31}, "zero-point_change_eV": -0.14, "rates": {"100 °C": {"prefactor_THz": 980.0, "log10_of_the_rate_per_second": {"r²SCAN": 6.5, "HSE06": 5.6, "DD-PBE0": 5.5, "HISS": 3.5, "HSE06, relaxed": 5.6}, "range_in_decades": 3.0, "H's_rate_over_D's": 6.9}, "250 °C": {"prefactor_THz": 180.0, "log10_of_the_rate_per_second": {"r²SCAN": 8.2, "HSE06": 7.5, "DD-PBE0": 7.5, "HISS": 6.1, "HSE06, relaxed": 7.6}, "range_in_decades": 2.1, "H's_rate_over_D's": 3.6}, "400 °C": {"prefactor_THz": 81.0, "log10_of_the_rate_per_second": {"r²SCAN": 9.2, "HSE06": 8.7, "DD-PBE0": 8.6, "HISS": 7.6, "HSE06, relaxed": 8.7}, "range_in_decades": 1.6, "H's_rate_over_D's": 2.7}}}, {"hop": "the proton moves to another O", "saddles_on_the_way": 2, "H_moves_Å": [3.83], "film's_change": {"furthest_move": "O by 0.70 Å", "move_over_0.5_Å": "1 O"}, "saddle": {"its_unstable_mode_moves_most": "H", "hydrogen": [{"nearest_O_Å": 1.021, "next_O_Å": 1.6, "between_those_O_Å": 2.53, "nearest_O's_metals": "In at 2.15 Å (6 O), In at 2.17 Å (6 O), In at 2.24 Å (6 O)", "Bader_charge_e": 0.59}], "atoms_within_3.5_Å_of_the_moving_H_xyz": "H 0.00 0.00 0.00; O 0.70 -0.06 0.74; O -0.49 0.74 -1.34; In 1.69 1.08 -0.91; In -0.36 -1.30 -1.97; In -0.30 1.44 1.92; O -0.90 -2.39 -0.25; O 1.78 -0.79 -2.00; O 0.81 2.68 0.18; In -1.85 -1.67 1.37; In 1.67 -1.40 2.15; O -1.90 2.29 0.76; O -1.82 0.08 2.61; In -0.92 2.98 -1.05; O 2.02 -2.75 0.37; O -0.25 -2.20 2.68", "imaginary_wavenumber_cm⁻¹": 136}, "end": {"hydrogen_is": "a hydroxyl", "hydrogen": [{"nearest_O_Å": 1.036, "next_O_Å": 1.48, "between_those_O_Å": 2.52, "nearest_O's_metals": "In at 2.14 Å (6 O), In at 2.19 Å (6 O), In at 2.19 Å (6 O)", "Bader_charge_e": 0.62}]}, "end_over_the_start_eV": {"r²SCAN": 0.7, "HSE06": 0.66, "DD-PBE0": 0.67, "HISS": 0.66, "HSE06, relaxed": 0.66}, "barrier_eV": {"r²SCAN": 1.19, "HSE06": 1.18, "DD-PBE0": 1.18, "HISS": 1.22, "HSE06, relaxed": 1.18}, "barrier's_range_across_methods": {"eV": 0.04, "percent_of_their_mean": 3}, "zero-point_change_eV": -0.03, "rates": {"100 °C": {"prefactor_THz": 9.2, "log10_of_the_rate_per_second": {"r²SCAN": -3.1, "HSE06": -3.0, "DD-PBE0": -3.0, "HISS": -3.5, "HSE06, relaxed": -3.0}, "range_in_decades": 0.5, "H's_rate_over_D's": 1.5}, "250 °C": {"prefactor_THz": 6.8, "log10_of_the_rate_per_second": {"r²SCAN": 1.4, "HSE06": 1.5, "DD-PBE0": 1.4, "HISS": 1.1, "HSE06, relaxed": 1.4}, "range_in_decades": 0.3, "H's_rate_over_D's": 1.4}, "400 °C": {"prefactor_THz": 5.7, "log10_of_the_rate_per_second": {"r²SCAN": 3.8, "HSE06": 3.9, "DD-PBE0": 3.9, "HISS": 3.7, "HSE06, relaxed": 3.9}, "range_in_decades": 0.3, "H's_rate_over_D's": 1.3}}}, {"hop": "the proton moves to another O", "saddles_on_the_way": 1, "H_moves_Å": [4.2], "film's_change": {"furthest_move": "O by 0.54 Å", "move_over_0.5_Å": "1 O", "bonds_broken": "1 In–O"}, "saddle": {"its_unstable_mode_moves_most": "H", "hydrogen": [{"nearest_O_Å": 1.096, "next_O_Å": 1.42, "between_those_O_Å": 2.47, "nearest_O's_metals": "In at 2.17 Å (5 O), In at 2.25 Å (6 O), In at 2.31 Å (6 O), In at 2.61 Å (5 O)", "Bader_charge_e": 0.57}], "atoms_within_3.5_Å_of_the_moving_H_xyz": "H 0.00 0.00 0.00; O 1.03 0.27 -0.27; O -1.07 -0.63 0.68; In 0.96 -0.75 1.73; In 0.69 -1.34 -1.69; In 0.20 2.08 -1.44; In -1.65 1.37 1.37; O -0.36 0.28 -2.52; O 1.03 -2.48 0.44; O 0.09 0.98 2.62; O -1.28 2.76 -0.13; In -1.11 -2.82 0.57; O -0.91 -2.64 -1.56; O 1.74 2.95 -0.16; In 3.00 1.59 0.81", "imaginary_wavenumber_cm⁻¹": 231}, "end": {"hydrogen_is": "a hydroxyl", "hydrogen": [{"nearest_O_Å": 1.021, "next_O_Å": 1.61, "between_those_O_Å": 2.63, "nearest_O's_metals": "In at 2.20 Å (6 O), In at 2.30 Å (5 O), In at 2.47 Å (6 O), In at 2.63 Å (6 O)", "Bader_charge_e": 0.63}]}, "end_over_the_start_eV": {"r²SCAN": 0.43, "HSE06": 0.42, "DD-PBE0": 0.43, "HISS": 0.44, "HSE06, relaxed": 0.42}, "barrier_eV": {"r²SCAN": 1.46, "HSE06": 1.44, "DD-PBE0": 1.45, "HISS": 1.5, "HSE06, relaxed": 1.43}, "barrier's_range_across_methods": {"eV": 0.07, "percent_of_their_mean": 5}, "zero-point_change_eV": -0.07, "rates": {"100 °C": {"prefactor_THz": 99.0, "log10_of_the_rate_per_second": {"r²SCAN": -5.8, "HSE06": -5.5, "DD-PBE0": -5.6, "HISS": -6.2, "HSE06, relaxed": -5.3}, "range_in_decades": 0.9, "H's_rate_over_D's": 2.2}, "250 °C": {"prefactor_THz": 54.0, "log10_of_the_rate_per_second": {"r²SCAN": -0.4, "HSE06": -0.2, "DD-PBE0": -0.2, "HISS": -0.7, "HSE06, relaxed": 0.0}, "range_in_decades": 0.7, "H's_rate_over_D's": 1.8}, "400 °C": {"prefactor_THz": 37.0, "log10_of_the_rate_per_second": {"r²SCAN": 2.6, "HSE06": 2.8, "DD-PBE0": 2.7, "HISS": 2.4, "HSE06, relaxed": 2.9}, "range_in_decades": 0.5, "H's_rate_over_D's": 1.6}}}, {"hop": "the proton moves to another O", "saddles_on_the_way": 4, "at_the_highest": "a rearrangement on the way", "H_moves_Å": [4.83], "film's_change": {"furthest_move": "O by 0.71 Å", "move_over_0.5_Å": "1 O", "bonds_broken": "2 In–O", "bonds_made": "1 In–O"}, "saddle": {"its_unstable_mode_moves_most": "O", "hydrogen": [{"nearest_O_Å": 0.998, "next_O_Å": 1.6, "between_those_O_Å": 2.53, "nearest_O's_metals": "In at 2.03 Å (4 O), In at 2.07 Å (6 O)", "Bader_charge_e": 0.61}], "moving_O's_metals": "In at 2.03 Å (4 O), In at 2.07 Å (6 O)", "atoms_within_3.5_Å_of_the_moving_O_xyz": "O 0.00 0.00 0.00; H -0.95 0.23 -0.22; In -0.64 -0.69 1.80; In 0.87 0.10 -1.87; O -2.49 0.38 0.17; O -1.19 -0.52 -2.58; O 0.91 2.21 -1.66; O 2.42 1.30 1.05; O -0.52 1.25 2.77; O 1.25 -2.09 -1.96; In 0.88 2.51 1.70; O 1.05 -1.09 2.80; O -0.47 -3.19 -0.04; In 1.62 -3.06 -0.08; In -0.86 -2.64 -2.09", "imaginary_wavenumber_cm⁻¹": 72}, "end": {"hydrogen_is": "a hydroxyl", "hydrogen": [{"nearest_O_Å": 0.993, "next_O_Å": 1.71, "between_those_O_Å": 2.6, "nearest_O's_metals": "In at 2.06 Å (5 O), In at 2.15 Å (6 O), In at 2.39 Å (6 O)", "Bader_charge_e": 0.58}]}, "end_over_the_start_eV": {"r²SCAN": 1.15, "HSE06": 1.11, "DD-PBE0": 1.11, "HISS": 1.11, "HSE06, relaxed": 1.09}, "barrier_eV": {"r²SCAN": 1.53, "HSE06": 1.38, "DD-PBE0": 1.38, "HISS": 1.28, "HSE06, relaxed": 1.37}, "barrier's_range_across_methods": {"eV": 0.25, "percent_of_their_mean": 18}, "zero-point_change_eV": 0.02, "other_saddles_that_slow_it": [{"over_r²SCAN's_highest_eV": {"r²SCAN": -0.11, "HSE06": -0.01, "DD-PBE0": -0.01, "HISS": 0.09}, "imaginary_wavenumber_cm⁻¹": 345, "zero-point_change_eV": -0.08, "prefactor_THz": {"100 °C": 99.0, "250 °C": 51.0, "400 °C": 35.0}}], "rates": {"100 °C": {"prefactor_THz": 8.7, "log10_of_the_rate_per_second": {"r²SCAN": -7.7, "HSE06": -5.7, "DD-PBE0": -5.8, "HISS": -4.7, "HSE06, relaxed": -5.6}, "range_in_decades": 3.0, "H's_rate_over_D's": 1.1}, "250 °C": {"prefactor_THz": 9.8, "log10_of_the_rate_per_second": {"r²SCAN": -1.8, "HSE06": -0.3, "DD-PBE0": -0.4, "HISS": 0.3, "HSE06, relaxed": -0.2}, "range_in_decades": 2.1, "H's_rate_over_D's": 1.1}, "400 °C": {"prefactor_THz": 10.0, "log10_of_the_rate_per_second": {"r²SCAN": 1.5, "HSE06": 2.6, "DD-PBE0": 2.5, "HISS": 3.1, "HSE06, relaxed": 2.7}, "range_in_decades": 1.5, "H's_rate_over_D's": 1.1}}, "notes": ["Its rates, and H's over D's (in r²SCAN), count the other saddle given too, while the barrier and the prefactor beside them are those of r²SCAN's highest alone. A height over it is from single points at both saddles, as the search left them, with spin tested only at a narrow gap. Relaxed HSE06 takes HSE06's."]}]}, {"charge": "−1", "start": {"hydrogen_is": "H on metal", "hydrogen": [{"nearest_O_Å": 2.609, "its_metals": "In at 1.84 Å (5 O), In at 2.12 Å (5 O)", "Bader_charge_e": -0.47}]}, "search": "22 relaxations at neighbouring places, 14 NEBs and 19 saddles", "ionising": "It can give electrons to the conduction band, as it becomes a hydroxyl. In r²SCAN the lowest such way found has its top 0.58 eV over the start. That is only an upper bound, and has no rate, since the band lies well over its true edge at this k-point. That way is lower than any hop that was found at this charge, so in r²SCAN it would probably ionise first.", "hops": [{"hop": "H moves among the metals", "saddles_on_the_way": 1, "H_moves_Å": [3.28], "film's_change": {"furthest_move": "O by 1.59 Å", "move_over_0.5_Å": "2 O", "bonds_broken": "2 In–O and 1 Ga–O", "bonds_made": "2 In–O"}, "saddle": {"its_unstable_mode_moves_most": "H", "hydrogen": [{"nearest_O_Å": 2.112, "its_metals": "In at 1.71 Å (5 O), In at 2.03 Å (6 O)", "Bader_charge_e": -0.37}], "atoms_within_3.5_Å_of_the_moving_H_xyz": "H 0.00 0.00 0.00; In 0.56 0.87 -1.36; In -0.21 -1.39 1.46; O -1.83 -1.06 -0.05; O 1.89 -0.95 1.24; O 1.45 2.23 0.06; O 0.42 -2.78 -0.21; O 2.36 -0.33 -1.77; O -1.29 1.72 -2.09; In -2.84 0.52 0.89; In -1.22 -2.37 -1.49; O -1.86 2.44 0.64; O -1.74 -0.20 2.63; O 0.72 1.55 2.66; In 2.40 -2.02 -0.58; In 2.62 1.22 1.66; In 0.08 3.12 1.41", "imaginary_wavenumber_cm⁻¹": 116}, "end": {"hydrogen_is": "H on metal", "hydrogen": [{"nearest_O_Å": 2.251, "its_metals": "In at 1.87 Å (5 O), In at 2.01 Å (6 O)", "Bader_charge_e": -0.42}]}, "end_over_the_start_eV": {"r²SCAN": 1.01, "HSE06": 1.05, "DD-PBE0": 1.06, "HISS": 1.17, "HSE06, relaxed": 1.04}, "barrier_eV": {"r²SCAN": 1.25, "HSE06": 1.31, "DD-PBE0": 1.32, "HISS": 1.4, "HSE06, relaxed": 1.31}, "barrier's_range_across_methods": {"eV": 0.14, "percent_of_their_mean": 11}, "zero-point_change_eV": -0.04, "rates": {"100 °C": {"prefactor_THz": 54.0, "log10_of_the_rate_per_second": {"r²SCAN": -3.2, "HSE06": -4.0, "DD-PBE0": -4.0, "HISS": -5.1, "HSE06, relaxed": -3.9}, "range_in_decades": 1.9, "H's_rate_over_D's": 1.0}, "250 °C": {"prefactor_THz": 55.0, "log10_of_the_rate_per_second": {"r²SCAN": 1.7, "HSE06": 1.1, "DD-PBE0": 1.1, "HISS": 0.3, "HSE06, relaxed": 1.1}, "range_in_decades": 1.4, "H's_rate_over_D's": 1.0}, "400 °C": {"prefactor_THz": 57.0, "log10_of_the_rate_per_second": {"r²SCAN": 4.4, "HSE06": 3.9, "DD-PBE0": 3.9, "HISS": 3.3, "HSE06, relaxed": 4.0}, "range_in_decades": 1.1, "H's_rate_over_D's": 1.1}}, "notes": ["At the end, in r²SCAN, the highest filled level lies over the conduction edge or within 0.3 eV of it, so in a larger cell the band may take its electrons."]}, {"hop": "H moves among the metals", "saddles_on_the_way": 3, "H_moves_Å": [3.58], "film's_change": {"furthest_move": "O by 1.27 Å", "move_over_0.5_Å": "3 O", "bonds_broken": "2 In–O and 1 Ga–O", "bonds_made": "2 In–O"}, "saddle": {"its_unstable_mode_moves_most": "H", "hydrogen": [{"nearest_O_Å": 2.047, "its_metals": "In at 1.71 Å (4 O)", "Bader_charge_e": -0.35}], "atoms_within_3.5_Å_of_the_moving_H_xyz": "H 0.00 0.00 0.00; In 0.56 -1.51 -0.59; O 1.11 1.03 1.38; O -1.27 -0.66 -1.94; In -0.92 1.37 1.82; O -2.08 1.34 -0.08; In -2.34 -0.90 -0.13; In 2.12 1.69 -0.26; O 0.43 2.53 -1.22; In -1.22 1.50 -2.15; O -1.06 -2.72 0.02; O -2.13 -0.53 1.97; O 2.14 -1.93 0.76; In 1.68 -0.58 2.51; O 1.42 -2.26 -2.21", "imaginary_wavenumber_cm⁻¹": 216}, "end": {"hydrogen_is": "H on metal", "hydrogen": [{"nearest_O_Å": 2.101, "its_metals": "In at 1.84 Å (5 O), In at 1.96 Å (5 O), In at 2.31 Å (6 O)", "Bader_charge_e": -0.41}]}, "end_over_the_start_eV": {"r²SCAN": 1.11, "HSE06": 1.15, "DD-PBE0": 1.15, "HISS": 1.28, "HSE06, relaxed": 1.15}, "barrier_eV": {"r²SCAN": 1.31, "HSE06": 1.29, "DD-PBE0": 1.29, "HISS": 1.34, "HSE06, relaxed": 1.28}, "barrier's_range_across_methods": {"eV": 0.07, "percent_of_their_mean": 5}, "zero-point_change_eV": -0.03, "rates": {"100 °C": {"prefactor_THz": 66.0, "log10_of_the_rate_per_second": {"r²SCAN": -3.9, "HSE06": -3.6, "DD-PBE0": -3.6, "HISS": -4.3, "HSE06, relaxed": -3.5}, "range_in_decades": 0.9, "H's_rate_over_D's": 1.2}, "250 °C": {"prefactor_THz": 69.0, "log10_of_the_rate_per_second": {"r²SCAN": 1.2, "HSE06": 1.4, "DD-PBE0": 1.4, "HISS": 0.9, "HSE06, relaxed": 1.5}, "range_in_decades": 0.6, "H's_rate_over_D's": 1.2}, "400 °C": {"prefactor_THz": 72.0, "log10_of_the_rate_per_second": {"r²SCAN": 4.1, "HSE06": 4.2, "DD-PBE0": 4.2, "HISS": 3.8, "HSE06, relaxed": 4.3}, "range_in_decades": 0.5, "H's_rate_over_D's": 1.2}}, "notes": ["At the end, in r²SCAN, the highest filled level lies over the conduction edge or within 0.3 eV of it, so in a larger cell the band may take its electrons."]}]}], "note_on_the_runs": "A run of rough relaxations has up to four, with the time of all and the steps of the longest.", "run_times": ["rough r²SCAN relaxations of a search, in our DFT code, 10 runs (178 atoms): 180 to 595 s each on 8 vCPUs (AMD EPYC).", "rough r²SCAN bands, with their saddles and descents, in our DFT code, 54 runs (178 atoms): 264 to 2,817 s each on 8 vCPUs (AMD EPYC, Intel Xeon).", "a rough r²SCAN saddle and its descents, in our DFT code, 2 runs (178 atoms): 518 to 745 s each on 4 vCPUs (AMD EPYC 9755, Intel Xeon).", "r²SCAN saddle search and single point, in our DFT code, 7 runs (178 atoms): 263 to 739 s each on 8 vCPUs (AMD EPYC, AMD EPYC 9755).", "single points in HSE06, DD-PBE0, HISS, with the search for lower states, in our DFT code, 2 runs (178 atoms): 41 to 46 s each on one H100.", "HSE06 saddle search and single point, in our DFT code (178 atoms): 33 s on one H100.", "r²SCAN relaxation and single point, in our DFT code, 6 runs (178 atoms): 225 to 473 s each on 8 vCPUs (AMD EPYC, AMD EPYC 9755, Intel Xeon).", "HSE06 relaxation and single point, in our DFT code (178 atoms): 24 s on one H100.", "the whole cell's rough r²SCAN force constants, by finite differences, in our DFT code, 7 runs (178 atoms): 198 to 242 s each on one H200.", "the whole cell's rough r²SCAN force constants, by finite differences, in our DFT code, 3 runs (178 atoms): 214 to 227 s each on one H100.", "single points in HSE06, DD-PBE0, HISS, with the search for lower states, in our DFT code, 10 runs (178 atoms): 39 to 55 s each on one H200.", "HSE06 saddle search and single point, in our DFT code, 5 runs (178 atoms): 29 to 32 s each on one H200.", "HSE06 relaxation and single point, in our DFT code, 5 runs (178 atoms): 22 to 27 s each on one H200.", "single points in r²SCAN, HSE06, DD-PBE0, HISS, with the search for lower states, in our DFT code, 3 runs (178 atoms): 43 to 45 s each on one H100."]}